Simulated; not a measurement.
{"compound": "Cu(tfac)2", "formula": "C10H8CuF6O4", "g_per_mol": 369.7, "ligands_with_charges_guessed_from_their_bond_lengths": {"tfac": "CC(=O)C=C([O-])C(F)(F)F, bound by 2 O"}, "crystal": "The start is a measured structure (at 173 K, Marsh, 2009, doi:10.1107/S0108768109046448; COD 2104604). As it's used here, it's in P-1 and is made of molecules, with 1 C10H8CuF6O4 in a primitive cell.", "method": "Plane-wave PAW DFT in VASP 6.6.1, at 520 eV, without spin–orbit coupling. rev-vdW-DF2 relaxed the crystal, with its cell and in its starting symmetry unless a mode at Γ proved clearly unstable, and the free molecule. r²SCAN-D4, r²SCAN+rVV10 and, in all but the dearest crystals, PBE0-D4 are single points on those structures. The compound is taken to stay this crystal and to evaporate whole: melting, other crystal forms, the loss of a ligand and decomposition weren't calculated, so a value doesn't show that it can be sublimed. Each molecule is in a cube that keeps it over 9 Å from its images, with a dipole correction. The crystal's k-mesh is 4×2×2 for its energies, in a primitive cell of 4.7×8.0×8.6 Å. PBE0's exact exchange is cut off at 7 Å in both phases. No larger or smaller molecule was tried in the vapour. Every method shares rev-vdW-DF2's harmonic vibrations. The crystal has no thermal expansion or disorder, which overstates the entropy of sublimation and the pressure. The gas is ideal, with one conformer and any mirror image. Above its melting point the real pressure is the liquid's, which is lower. The vibrations come from finite differences, of 0.007 Å in the gas and 0.015 Å in the crystal, in a cell of 87 atoms at one k-point, with Phonopy and no dipole–dipole correction. Imaginary modes count as real, and none as under 8 cm⁻¹. By our own approximation, each group that can turn has a weak further spring, so that its entropy tends to a free rotor's and doesn't grow without limit.", "known_errors": ["In a check against measurements, rev-vdW-DF2 met our marks for enthalpies and temperatures, but missed our mark for changes between like compounds. They're mostly halides, carbonyls, cyclopentadienyls and β-diketonates, with no amide or alkoxide. Some vibrations, single points and gases' shapes were redone after its first scores.", "On 69 measured crystals the enthalpy's mean error was 13% in rev-vdW-DF2, 13% in r²SCAN-D4, 19% in r²SCAN+rVV10 and 11% in PBE0-D4, with biases of +8%, +3%, +17% and +3%. Part of that is the measurements', as two of one compound differ by 13% on average, in the 39 that have several. In rev-vdW-DF2 the change between 92 like pairs was off by 14 kJ/mol (81% of its mean size), with the right sign in 40 of the 53 changes of 10 kJ/mol or more.", "On 29, the kelvins at which a measured pressure is reached were off by 8%, 12%, 8% and 12%, in that order of methods, and the pressures by a mean 1.0, 1.6, 1.0 and 1.7 powers of ten. For the 16 metal-organics, hypothetical packings included, log10 of the calculated pressure over the measured one averaged +1.2, +1.9, +0.1 and +2.4, and 9 M(acac)3's entropies of sublimation were 12 to 20% too high, which r²SCAN+rVV10's high enthalpies offset.", "Hypothetical packings were off by 24% in 25 enthalpies and 15% in 6 temperatures, in rev-vdW-DF2. The worst temperature, ZrBr4's, was off by -44%.", "A second DFT program, our DFT code, repeated 44 early crystals' static energies on the same structures. It differed by a mean 1.5% in r²SCAN+rVV10, but was always lower in rev-vdW-DF2: by 4 to 7% for compounds with carbon, and by up to 18% for halides.", "In small crystals, 680 eV (six tested) or finer grids (five) moved the static energies by 0.6% at most. Another 3 Å on the least vacuum and the mesh's least repeat (eleven) moved them by up to 0.3%, or 2% in SbI3. A larger cell for the vibrations moved six crystals' entropies by up to 1.6%, and their lowest optical modes by up to 7%, but in 39 whose first cell had forces of over 0.04 eV/Å it moved the entropy by up to 6%, and in 17 of those a low mode by 10 to 58%. ", "For a random 30 early molecules of over 35 atoms, a longer search of the gas's shapes, from another seed, gained at most 0.6 kJ/mol (0.3% of the static energy). "], "spin": {"net_unpaired_electrons": "1", "about": "The lowest that was found in r²SCAN, for the molecule in its starting shape. It's held in both phases, with the crystal's molecules parallel.", "others_in_kJ_per_mol_above_it": {"3": 275}}, "sublimation": [{"change": "Cu(tfac)2, crystal → Cu(tfac)2, gas", "static_energy_kJ_per_mol": {"rev-vdW-DF2": 128.4, "r²SCAN-D4": 130.4, "r²SCAN+rVV10": 149.7, "PBE0-D4": 121.0, "range": "28.7 kJ/mol, 22% of their mean size"}, "enthalpy_at_298_K_kJ_per_mol": {"rev-vdW-DF2": 122.4, "r²SCAN-D4": 124.4, "r²SCAN+rVV10": 143.7, "PBE0-D4": 115.0, "range": "28.7 kJ/mol, 23% of their mean size"}, "entropy_at_298_K_and_1_bar_J_per_mol_K": 257, "zero_point_change_kJ_per_mol": -4.3}], "vapour_pressure_over_the_crystal": {"°C": [25, 75, 125, 175], "log10_Pa": {"r²SCAN-D4": [-3.4, -0.2, 2.1, 3.8], "r²SCAN+rVV10": [-6.8, -3.1, -0.5, 1.6], "PBE0-D4": [-1.7, 1.2, 3.3, 4.9]}, "K_at_which_it_is_133_Pa_(1_Torr)": {"rev-vdW-DF2": 393, "r²SCAN-D4": 400, "r²SCAN+rVV10": 463, "PBE0-D4": 369, "range": "94 K, 23% of their mean size"}}, "parts_of_the_first_static_energy_kJ_per_mol": {"parting_the_rigid_molecules_in_rev-vdW-DF2": 131.7, "their_relaxing_in_the_gas_in_rev-vdW-DF2": -3.3, "the_D4_term_of_r²SCAN-D4": 66.2, "the_D4_term_of_PBE0-D4": 116.4}, "in_rev-vdW-DF2": {"mean_bonds_Å": {"measured": {"Cu–O": 1.916}, "relaxed_crystal": {"Cu–O": 1.935}, "gas": {"Cu–O": 1.926}}, "crystal": {"density_g_per_cm3": 2.012, "short_contacts_between_molecules_Å": {"F···H": 2.4, "O···H": 2.48, "F···C": 3.13, "Cu···C": 3.22}, "lowest_optical_modes_at_Γ_cm-1": "30 37 52 60 61 75 85 95 105 114 123 130", "space_group": "P-1", "hall_symbol": "-P 1", "cell_Å_and_degrees": [4.704, 8.027, 8.645, 91.929, 101.295, 106.74], "fractional_sites": "Cu 0.5000 0.5000 0.5000; F 0.9146 0.1635 0.0488; F 0.5933 0.1120 0.2066; F 0.5541 0.2903 0.0216; O 0.3627 0.7008 0.4482; O 0.1806 0.3425 0.3404; C 0.9291 0.5533 0.2459; C 0.1264 0.7024 0.3461; C 0.9746 0.3902 0.2491; C 0.0543 0.8721 0.3356; C 0.7562 0.2388 0.1307; H 0.7398 0.5702 0.1595; H 0.2500 0.9817 0.3948; H 0.9800 0.8944 0.2115; H 0.8628 0.8643 0.3941"}, "gas": {"Cu(tfac)2": {"search": "The learned potential OrbMol-v2 relaxed 16 shaken starts, with any groups turned, and no other isomer tried. DFT relaxed the shape that it has in the crystal's start, and the potential's lowest. They ended within 0.3 kJ/mol.", "ligand_atoms_at_bonding_distance": "Cu has 4 O", "dipole_D": 0.0, "symmetry_within_0.3_Å": {"symmetry_number": 2}, "lowest_modes_cm-1": "9 17 20 34 41 42 57 76 102 106 112 139", "structure_Å": "Cu -0.001 -0.007 -0.007; F -3.240 1.576 -2.899; F -3.033 3.173 -1.405; F -2.143 3.412 -3.397; F 3.256 -1.555 2.868; F 3.017 -3.199 1.431; F 2.149 -3.362 3.442; O 1.432 0.738 -1.054; O -1.434 -0.758 1.036; O -1.351 1.017 -0.926; O 1.350 -1.023 0.920; C 0.121 2.183 -2.426; C -0.120 -2.176 2.432; C 1.335 1.606 -1.988; C -1.336 -1.614 1.981; C -1.106 1.845 -1.867; C 1.106 -1.840 1.872; C 2.635 2.006 -2.632; C -2.636 -2.019 2.621; C -2.386 2.512 -2.402; C 2.388 -2.499 2.414; H 0.148 2.915 -3.229; H -0.145 -2.897 3.245; H 3.111 1.114 -3.065; H 2.497 2.764 -3.413; H 3.318 2.390 -1.860; H -3.143 -1.122 3.007; H -2.494 -2.740 3.434; H -3.296 -2.453 1.854"}}}, "doubts": ["Some of these results are doubtful; see the notes after them."], "notes_on_the_results": {"doubts": ["Free Cu(tfac)2 has 1 mode under 15 cm⁻¹ in size. Unless it's only a group's turning, such a mode swings too far in the harmonic model, and each may overstate the pressure two to four times."]}, "run_times": ["r²SCAN single point on a molecule, to choose its spin, in VASP, 2 runs (29 atoms): 155 to 313 s each on 16 vCPUs (AMD EPYC, Intel Xeon).", "rev-vdW-DF2 relaxation of a crystal and its cell in VASP (29 atoms): 480 s on 16 vCPUs (AMD EPYC).", "rev-vdW-DF2 force constants of a crystal by finite differences in VASP (87 atoms): 3,150 s on 16 vCPUs (Intel Xeon).", "phonons and free energies from the force constants, in Phonopy (29 atoms): 2 s on 4 vCPUs (AMD EPYC).", "single points on a crystal, up to r²SCAN+rVV10, in VASP (29 atoms): 323 s on 16 vCPUs (AMD EPYC).", "single points on a crystal, up to PBE0, in VASP (29 atoms): 5,617 s on 16 vCPUs (AMD EPYC).", "rev-vdW-DF2 single point on a molecule in its crystal's shape, in VASP (29 atoms): 386 s on 16 vCPUs (AMD EPYC).", "a search of a molecule's shapes, with the learned potential OrbMol-v2 (29 atoms): 40 s on 8 vCPUs (AMD EPYC).", "rev-vdW-DF2 relaxation of a molecule in VASP, 2 runs (29 atoms): 1,171 to 2,981 s each on 16 vCPUs (AMD EPYC).", "rev-vdW-DF2 force constants of a molecule by finite differences in VASP, 2 runs (29 atoms): 1,923 to 2,233 s each on 16 vCPUs (AMD EPYC).", "single points on a molecule, up to r²SCAN+rVV10, in VASP (29 atoms): 855 s on 16 vCPUs (AMD EPYC).", "single points on a molecule, up to PBE0, in VASP (29 atoms): 598 s on 16 vCPUs (AMD EPYC)."]}